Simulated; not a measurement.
{"formula": "HfCuAu", "space_group": "I4mm", "property": "magnetic ground state among collinear orders", "method": {"name": "r²SCAN", "program": "dft", "known_error": "On metals with no moment on V to Ni or in an f shell in our tests, it told rightly whether a magnet has a net moment or is an antiferromagnet in 4 of 7, gave moments to 7 of 18 that have no magnetic order, and made weak magnets' moments several times too large. Its competing phases and elements may have used any of our builds. Put on one zero, their energies agreed within 0.13 meV per atom in nine of ten, but about one magnetic run in fifty ended in another state."}, "notes": ["The moments are spins alone, and a site's is that within a sphere whose radius is about 0.4 of its atom's shortest bond.", "The polarisation is averaged over about 0.1 eV."], "caution": "Some of these results are doubtful; see the notes after them.", "structure": {"cell": {"a": 3.411, "c": 8.601}, "sites": [["Hf", "2a", 0, 0, 0], ["Cu", "2a", 0, 0, 0.3333], ["Au", "2a", 0, 0, 0.6774]], "relaxed_in": "r²SCAN", "starting_structure": "a calculated one, made by putting other elements into a structure from the Materials Project or the Crystallography Open Database and relaxing it with the learned potential PET-OMat"}, "values": {"magnetic_order": "ferromagnetic", "kind_of_order_is_decided_in_this_method": false, "net_moment_μB_per_formula_unit": 0.29, "magnetisation_T": 0.068, "site_moments_μB": {"Hf": 0.14}, "spin_polarisation_at_fermi_level_percent": 22, "with_spin_orbit": {"net_spin_moment_μB_per_formula_unit": 0.28}, "without_it_on_the_same_k_points": {"net_spin_moment_μB_per_formula_unit": 0.29}, "list_of_orders": [{"order": "parallel spins", "energy_meV_per_magnetic_atom": 0}, {"order": "no moments", "energy_meV_per_magnetic_atom": 10.7}]}, "ground_state": {"method": "r²SCAN", "program": "dft", "energy_above_hull_meV_per_atom": 64}, "notes_on_the_results": {"notes": ["The values with spin–orbit coupling rest on a further run, with no atom moved and the spins started along c. All the others leave it out. A first run with the coupling lost most or all of the spin moments, or their order, so the values with it are from a repeat, which started from larger moments and ended lower in energy.", "By their coarse meshes of k-points, the list's energies can be several meV off.", "The magnetic order is undecided, since a rougher run with opposed spins, which are slight within the atomic spheres, ended near or below parallel spins and wasn't followed up. The values are for the lowest of the other states. DFT often gives a metal weak moments that the real one lacks, so this one's may not be real.", "No state is clearly lower than this one, of those found from five collinear starts. The list's distances and energies, per Hf, are from rougher runs with fewer k-points, on the structure relaxed from parallel spins. With the two compared states relaxed and with the full k-points, the best other state lies 12.1 meV per Hf higher. One rougher run, whose opposed spins are slight within the atomic spheres, ended 0.1 meV per Hf below parallel spins, and isn't counted among the other states. So parallel spins may lead by less or not at all."]}}